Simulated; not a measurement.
{"formula": "NaNbO3", "space_group": "R3c", "property": "lattice thermal conductivity", "of": {"temperature_K": 600}, "method": {"name": "the phonons' Boltzmann equation with three-phonon, four-phonon and isotope scattering, and wave-like tunnelling between branches, on forces from r²SCAN", "program": "The DFT code, phono3py 4.13 and FourPhonon 1.3, with our own scripts for the force constants", "known_error": "In our test of r²SCAN near 300 K on 7 crystals with such strongly damped phonons, it was typically a factor of 1.4 from the measured value, and mostly too low."}, "notes": ["The conductivity is a mean over directions, for the perfect lattice as it is at 0 K, whether or not that survives to this temperature.", "The force constants were fitted to the forces in 142 randomly displaced supercells, with Born charges found by perturbation theory with r²SCAN.", "The strongest bonds set the cubic forces' share, which says little of a loosely held atom.", "The carriers' medians are weighted by the heat that each mode carries, and that of the free path needn't be the product of the other two. These medians follow whichever modes still carry the heat, so more scattering can raise them.", "Branches are counted from the lowest at each wavevector.", "The phonons' mesh has 1,089 wavevectors, and a listed mode's share of the heat is that of all its equivalent wavevectors together. The modes nearest Γ also stand for the longer waves that the mesh misses, so their shares, and those of the lowest frequencies, depend on the mesh. The four-phonon rates are sampled at random, so the lifetime and share of a mode that is scattered mostly that way can be far off.", "Tunnelling between branches is in the conductivity, and is left out of the shares of the heat and of the medians.", "Wavevectors q are in the reciprocal axes of the conventional cell.", "The remaining notes are on the crystal's structure and ground state.", "In a wide-gap oxide of Ti, V, Nb, Ta, Mo or W, the gap in r²SCAN is typically 0 to 15% below the measured edge of absorption, by our tests."], "caution": "Some of these results are doubtful; see the notes after them.", "structure": {"cell": {"a": 5.488, "c": 13.77}, "sites": [["Na", "6a", 0, 0, 0], ["Nb", "6a", 0, 0, 0.2396], ["O", "18b", 0.0988, 0.3366, 0.3066]], "relaxed_in": "r²SCAN", "starting_structure": "a measured one from the Crystallography Open Database"}, "values": {"conductivity_W_per_m_K": 2.3, "conductivity_by_axis_W_per_m_K": {"a": 2.3, "b": 2.3, "c": 2.3}, "isotopically_pure_conductivity_W_per_m_K": 2.3, "conductivity_in_100_nm_grains_W_per_m_K": 2.2, "frequency_below_which_heat_is_carried_in_100_nm_grains_cm-1": {"50%": 102, "90%": 399}, "percent_of_heat_by_the_lowest_three_branches_in_100_nm_grains": 60, "lattice_thermal_diffusivity_mm2_per_s": 0.71, "isochoric_heat_capacity_MJ_per_m3_K": 3.23, "heat_carriers": {"median_free_path_nm": 3.0, "median_speed_km_per_s": 3.1, "median_lifetime_ps": 1.0, "percent_of_heat_capacity_that_carries_half_the_heat": 2.1}, "frequency_below_which_heat_is_carried_cm-1": {"50%": 97, "90%": 389}, "percent_of_heat_by_frequency_cm-1": {"0 to 100": 52, "100 to 200": 22, "200 to 300": 8, "300 to 400": 8, "400 to 500": 1, "500 to 600": 3, "over 600": 5}, "percent_of_heat_by_branch": {"1": 22, "2": 23, "3": 18, "4": 2, "5": 2, "6": 1, "7 to 30": 32}, "modes_that_carry_the_most_heat": [{"branch": 3, "at": "q = (1/11, 0, 0)", "equivalent_wavevectors": 6, "frequency_cm-1": 46, "speed_km_per_s": 7.1, "lifetime_ps": 4.3, "percent_of_heat": 4.5}, {"branch": 3, "at": "q = (0, 0, 1/3)", "equivalent_wavevectors": 2, "frequency_cm-1": 56, "speed_km_per_s": 6.8, "lifetime_ps": 7.4, "percent_of_heat": 3.5}, {"branch": 1, "at": "q = (1/11, 0, 0)", "equivalent_wavevectors": 6, "frequency_cm-1": 23, "speed_km_per_s": 3.9, "lifetime_ps": 7.4, "percent_of_heat": 2.4}, {"branch": 2, "at": "q = (1/11, 0, 1/3)", "equivalent_wavevectors": 6, "frequency_cm-1": 40, "speed_km_per_s": 3.8, "lifetime_ps": 7.2, "percent_of_heat": 2.3}, {"branch": 2, "at": "q = (1/11, 0, 0)", "equivalent_wavevectors": 6, "frequency_cm-1": 28, "speed_km_per_s": 4.3, "lifetime_ps": 5.2, "percent_of_heat": 2.0}, {"branch": 3, "at": "q = (1/11, 0, 1/3)", "equivalent_wavevectors": 6, "frequency_cm-1": 71, "speed_km_per_s": 6.5, "lifetime_ps": 1.9, "percent_of_heat": 1.8}, {"branch": 1, "at": "q = (0, 1/11, 1/3)", "equivalent_wavevectors": 6, "frequency_cm-1": 37, "speed_km_per_s": 3.6, "lifetime_ps": 5.6, "percent_of_heat": 1.6}, {"branch": 3, "at": "q = (0, 1/11, 1/3)", "equivalent_wavevectors": 6, "frequency_cm-1": 72, "speed_km_per_s": 6.8, "lifetime_ps": 1.5, "percent_of_heat": 1.6}], "heat_capacity_weighted_anharmonic_linewidth_percent_of_frequency": 7.7, "cubic_forces_at_classical_thermal_displacements_percent_of_harmonic": 22, "four_phonon_percent_of_heat_carrying_phonons_scattering": 20, "tunnelling_percent_of_conductivity": 38}, "ground_state": {"method": "r²SCAN", "program": "dft", "energy_above_hull_meV_per_atom": 0, "magnetic_order": "none"}, "notes_on_the_results": {"notes": ["The conductivity would be 18% higher without four-phonon scattering, and unchanged in the relaxation-time approximation.", "Our own correction for the longest sound waves, which phono3py's mesh samples poorly, gives 6% of the conductivity.", "The grains' walls are taken to scatter every phonon. The conductivity in grains includes 0.86 W/(m K) of tunnelling, which was calculated again with the walls' scattering added to the modes' widths.", "Tunnelling isn't calculated again for the mean values without four-phonon scattering and with one isotope of each element, but is held at 0.86 W/(m K).", "By the fitted force constants, the lowest optical mode at Γ is 103 cm⁻¹, with 88% of its kinetic energy on O; and the lowest mode of the waves that double the cell, at q = (0, 1/2, 1), is 97 cm⁻¹, with 61% of its kinetic energy on Nb, 24% on O and 15% on Na. A mode can be low because its atoms are heavy, so these shares needn't show which atom is held most loosely.", "At 600 K its phonons are strongly damped. Heat then also shifts their frequencies, which is left out, and can change the value by a third or more.", "A separate calculation of its harmonic spectrum, by frozen waves, found no imaginary mode at its own wavevectors."]}, "run_times": {"this_property": ["Drawing of randomly displaced supercells: 2 s on 4 vCPUs (AMD EPYC).", "r²SCAN single point, 144 runs: from 9 s (30 atoms, 9 k-points) to 31 s (50 atoms, 9 k-points) on 4 vCPUs (AMD EPYC), summing to 45 min.", "r²SCAN single point, 2 runs (50 atoms, 12 k-points): 13 s each on 16 vCPUs (AMD EPYC).", "r²SCAN DFPT permittivity and Born charges with their ground state (10 atoms, 108 k-points, further k-points of its own for the field's response): 8 s on 16 vCPUs (AMD EPYC).", "phono3py and FourPhonon, phonon Boltzmann transport with three-phonon scattering and randomly sampled four-phonon processes, after a fit of force constants to given forces (10 atoms, 1,089 three-phonon q-points): 4.5 min on 16 vCPUs (AMD EPYC).", "Together these used 4.3 vCPU-hours."]}}